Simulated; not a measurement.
{"formula": "MgCr2Sb2(PO4)4", "space_group": "P-1", "property": "electric field gradients and quadrupole couplings", "method": {"name": "r²SCAN+U (U = 1 eV on Cr)", "program": "dft", "known_error": "In our tests on 74 crystals, none a known magnet or with a U, 83 quadrupole couplings lay typically 10% from the measured ones, but small ones can be far off, and in four salts with nearly degenerate d orbitals Fe's Mössbauer splittings were mostly 1.6 to 3 times too large."}, "notes": ["The gradients are for atoms at rest. Vzz is the tensor's principal value of largest size. A coupling is the size of eQVzz/h, for the isotope's tabulated quadrupole moment Q (Stone, IAEA, INDC(NDS)-0833, 2021). A site's number counts its element's sites in the structure's order.", "Spin–orbit coupling is left out, which can move the gradients at and beside Sb. In our tests it moved some heavy elements' by next to nothing, and Bi's in Bi₂Se₃ by over half.", "The gradients are those of the magnetic state, whose order, uneven filling of the orbitals or slight distortion can give a site a gradient or an asymmetry that the structure's symmetry forbids. Where it makes a site's atoms differ, the largest is given. An NQR line leaves out the hyperfine field of that order, which would split it.", "The remaining notes are on the crystal's structure and ground state.", "In our tests on oxides, the gap in r²SCAN with a U missed measured ones by 0.5 eV on average, and was about as often too wide as too narrow.", "r²SCAN+U can choose the wrong magnetic order, or give one to a crystal that really has none."], "caution": "Some of these results are doubtful; see the notes after them.", "structure": {"cell": {"a": 4.815, "b": 6.451, "c": 11.058, "alpha": 83.92, "beta": 88.45, "gamma": 89.41}, "sites": [["Mg", "1a", 0, 0, 0], ["Cr", "2i", 0.1021, 0.7893, 0.3097], ["Sb", "2i", 0.4928, 0.6674, 0.7808], ["P", "2i", 0.0449, 0.2599, 0.3946], ["P", "2i", 0.4056, 0.1862, 0.8683], ["O", "2i", 0.0876, 0.2291, 0.5284], ["O", "2i", 0.1882, 0.463, 0.3314], ["O", "2i", 0.204, 0.0981, 0.3222], ["O", "2i", 0.2681, 0.738, 0.6319], ["O", "2i", 0.2663, -0.0208, 0.843], ["O", "2i", 0.2802, 0.2349, -0.0101], ["O", "2i", 0.322, 0.3544, 0.7639], ["O", "2i", 0.2727, 0.8257, 0.1344]], "relaxed_in": "r²SCAN+U (U = 1 eV on Cr)", "starting_structure": "a calculated one from the Materials Project"}, "values": {"sites": {"Mg": {"Vzz_1e21_V_per_m2": -2.4, "asymmetry": 0.37, "isotope": "25Mg", "quadrupole_coupling_size_MHz": 11.5, "highest_NQR_line_MHz": 3.38}, "Cr": {"Vzz_1e21_V_per_m2": -2.86, "asymmetry": 0.94, "isotope": "53Cr", "quadrupole_coupling_size_MHz": 10.4, "highest_NQR_line_MHz": 5.91}, "Sb": {"Vzz_1e21_V_per_m2": -23.7, "asymmetry": 0.27, "Vzz_axis": "at 23° to its shortest bond (to O)", "isotope": "121Sb", "quadrupole_coupling_size_MHz": 311, "highest_NQR_line_MHz": 91.9}, "P1": {"Vzz_1e21_V_per_m2": -3.63, "asymmetry": 0.36}, "P2": {"Vzz_1e21_V_per_m2": -1.85, "asymmetry": 0.07}, "O1": {"Vzz_1e21_V_per_m2": 9.48, "asymmetry": 0.06, "isotope": "17O", "quadrupole_coupling_size_MHz": 5.87, "highest_NQR_line_MHz": 1.76}, "O2": {"Vzz_1e21_V_per_m2": -8.5, "asymmetry": 0.94, "isotope": "17O", "quadrupole_coupling_size_MHz": 5.26, "highest_NQR_line_MHz": 1.41}, "O3": {"Vzz_1e21_V_per_m2": -8.58, "asymmetry": 0.9, "isotope": "17O", "quadrupole_coupling_size_MHz": 5.31, "highest_NQR_line_MHz": 1.43}, "O4": {"Vzz_1e21_V_per_m2": 11.6, "asymmetry": 0.42, "isotope": "17O", "quadrupole_coupling_size_MHz": 7.2, "highest_NQR_line_MHz": 2.09}, "O5": {"Vzz_1e21_V_per_m2": 8.2, "asymmetry": 0.44, "isotope": "17O", "quadrupole_coupling_size_MHz": 5.08, "highest_NQR_line_MHz": 1.47}, "O6": {"Vzz_1e21_V_per_m2": 8.09, "asymmetry": 0.27, "isotope": "17O", "quadrupole_coupling_size_MHz": 5.01, "highest_NQR_line_MHz": 1.48}, "O7": {"Vzz_1e21_V_per_m2": 7.6, "asymmetry": 0.88, "isotope": "17O", "quadrupole_coupling_size_MHz": 4.7, "highest_NQR_line_MHz": 1.27}, "O8": {"Vzz_1e21_V_per_m2": 8.29, "asymmetry": 0.56, "isotope": "17O", "quadrupole_coupling_size_MHz": 5.13, "highest_NQR_line_MHz": 1.46}}}, "ground_state": {"method": "r²SCAN+U", "program": "dft", "energy_above_hull_meV_per_atom": 123, "magnetic_order": "ferromagnetic", "kind_of_order_is_decided_in_this_method": false}, "notes_on_the_results": {"notes": ["By Löwdin's projections, Sb's p orbital along the axis of Vzz holds 0.65 electrons, and the two across it 0.48 each on average. These counts move charge from anions to cations, so they compare only between sites with like neighbours, and to about 0.03 electron. In our tests an imbalance of under 0.2 electron followed the gradient poorly.", "Where the asymmetry is near 1, Vzz's sign and axis say little.", "The remaining notes are on the crystal's structure and ground state.", "The magnetic order is undecided, since the lowest states are too close to rank with confidence.", "The electrons with a U may settle in several states, and this is the lowest that a search found in this cell."]}, "run_times": {"this_property": ["r²SCAN+U single point with electric field gradients (25 atoms, 120 k-points, spin-polarised): 51 s on 16 vCPUs (AMD EPYC).", "r²SCAN+U single point (25 atoms, 120 k-points, spin-polarised): 66 s on 16 vCPUs (AMD EPYC).", "Together these used 31 vCPU-minutes."]}}